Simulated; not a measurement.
{"formula": "C6H21BN3P", "space_group": "Cc", "property": "effective masses", "method": {"name": "r²SCAN+rVV10 without spin–orbit coupling or phonons, as the bare bands' conductivity masses, averaged over each edge's carriers at 300 K", "program": "The DFT code and BoltzTraP2 26.3.1"}, "notes": ["A carrier's mass is the harmonic mean over directions.", "The distance to the next band is the least at one k-point, among the states within 0.1 eV of the edge.", "A density-of-states mass gives the effective density of states at 300 K, and can lie under the conductivity mass where a band isn't parabolic.", "Coordinates of k are in the reciprocal axes of the conventional cell.", "The remaining notes are on the crystal's structure and ground state.", "In a crystal of molecules, the gap in r²SCAN+rVV10 was typically 35 to 45% narrower than by G₀W₀ in our tests."], "caution": "Some of these results are doubtful; see the notes after them.", "values": {"electron_mass_mₑ": 1.0, "electron_masses_by_direction_mₑ": {"along b": 0.71, "at 7° from [101]": 0.98, "at 22° from [10−1]": 1.8}, "electron_density_of_states_mass_mₑ": 1.1, "effective_density_of_conduction_states_at_300_K_per_cm3": 2.7e+19, "conduction_bottom_at": "Γ", "distance_to_the_next_conduction_band_eV": 0.54, "hole_mass_mₑ": 20, "hole_masses_by_direction_mₑ": {"at 7° from the normal to the bc plane": 12, "along b": 25, "at 7° from c": 49}, "hole_density_of_states_mass_mₑ": 16, "effective_density_of_valence_states_at_300_K_per_cm3": 1.6e+21, "valence_top_at": "near k = (0, 0.67, 0)", "distance_to_the_next_valence_band_eV": 0.0}, "structure": {"cell": {"a": 12.834, "b": 10.785, "c": 7.547, "beta": 98.08}, "sites": [["C", "4a", 0, 0.038, 0], ["C", "4a", 0.0618, 0.276, 0.7391], ["C", "4a", 0.0674, 0.4247, 0.9833], ["C", "4a", 0.2232, 0.1138, 0.3701], ["C", "4a", 0.3025, 0.2034, 0.124], ["C", "4a", 0.3126, 0.4544, 0.4127], ["H", "4a", -0.0002, 0.0529, 0.4358], ["H", "4a", 0.0348, 0.1836, 0.6966], ["H", "4a", 0.035, 0.504, 0.9027], ["H", "4a", 0.0324, 0.3417, 0.633], ["H", "4a", 0.0485, 0.4357, 0.1186], ["H", "4a", 0.0744, 0.0842, 0.9904], ["H", "4a", 0.1528, 0.4248, 0.989], ["H", "4a", 0.1479, 0.277, 0.7559], ["H", "4a", 0.1486, 0.1623, 0.3281], ["H", "4a", 0.2185, 0.0216, 0.308], ["H", "4a", 0.2228, 0.2342, 0.0712], ["H", "4a", 0.2337, 0.1025, 0.5148], ["H", "4a", 0.2478, 0.4032, 0.3371], ["H", "4a", 0.2954, 0.4671, 0.55], ["H", "4a", 0.3189, 0.1179, 0.0545], ["H", "4a", 0.3168, 0.2572, 0.7283], ["H", "4a", 0.3175, 0.454, 0.8525], ["H", "4a", 0.3577, 0.2742, 0.0936], ["H", "4a", 0.3842, 0.0894, 0.7222], ["H", "4a", 0.474, 0.2404, 0.7883], ["H", "4a", 0.4931, 0.4766, 0.6419], ["B", "4a", 0.3945, 0.1999, 0.7008], ["P", "4a", 0.4097, 0.2369, 0.4592], ["N", "4a", 0.0269, 0.3065, 0.9098], ["N", "4a", 0.31, 0.184, 0.3163], ["N", "4a", 0.4121, 0.3896, 0.4089]], "relaxed_in": "r²SCAN+rVV10", "starting_structure": "a measured one from the Crystallography Open Database"}, "ground_state": {"method": "r²SCAN+rVV10", "program": "dft", "energy_above_hull_meV_per_atom": 189, "magnetic_order": "none"}, "notes_on_the_results": {"notes": ["The remaining notes are on the crystal's structure and ground state.", "Its volume ends 7% smaller than in the measured structure from which it began. The calculation leaves out thermal and zero-point expansion."], "on_the_method": {"known_error": "We have no test on crystals of molecules or on bands as narrow as its holes', whose masses depend strongly on the functional, and whose real carriers often hop as small polarons."}}, "run_times": {"this_property": ["r²SCAN+rVV10 single point with band energies, 6 runs (64 atoms, 24 k-points): from 8 s (bands at 1 k-point) to 1.7 min (bands at 320 k-points) on 16 vCPUs, summing to 4.6 min.", "BoltzTraP2, band interpolation and Boltzmann transport (64 atoms, 6 bands, 441 irreducible k-points): 3 s on 4 vCPUs (AMD EPYC).", "Together these used 74 vCPU-minutes."]}}